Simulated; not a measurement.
{"formula": "Ag5Au4Zn2", "space_group": "P2/m", "property": "Mössbauer parameters", "of": {"nucleus": "197Au"}, "method": {"name": "r²SCAN", "program": "dft", "known_error": "Those of linear gold(I) were 11 to 38% too small, and those of square-planar gold(III) up to 1.9 mm/s off, most of all where the measured one is near zero."}, "notes": ["Spin–orbit coupling is left out, which can move the gradients at and beside Au. In our tests it moved some heavy elements' by next to nothing, and Bi's in Bi₂Se₃ by over half."], "values": {"sites": {"Au1": {"isomer_shift_mm_per_s": null, "quadrupole_splitting_mm_per_s": -1.82, "Vzz_1e21_V_per_m2": -16.6, "asymmetry": 0.46, "Vzz_axis": "along b (towards a neighbouring Au)"}, "Au2": {"isomer_shift_mm_per_s": null, "quadrupole_splitting_mm_per_s": -1.68, "Vzz_1e21_V_per_m2": -14.8, "asymmetry": 0.65, "Vzz_axis": "along b (towards a neighbouring Au)"}}}, "structure": {"cell": {"a": 7.267, "b": 2.899, "c": 8.973, "beta": 94.68}, "sites": [["Ag", "1a", 0, 0, 0], ["Ag", "2m", 0.0414, 0, 0.3243], ["Ag", "2m", 0.3318, 0, 0.8558], ["Au", "2n", 0.2637, 0.5, 0.5714], ["Au", "2n", 0.305, 0.5, 0.1314], ["Zn", "2m", 0.4228, 0, 0.3628]], "relaxed_in": "r²SCAN", "starting_structure": "a calculated one from the Alexandria database"}, "ground_state": {"method": "r²SCAN", "program": "dft", "energy_above_hull_meV_per_atom": 30, "magnetic_order": "none"}, "notes_on_the_results": {"notes": ["The parameters are for atoms at rest. Velocities are for the γ ray of 77.3 keV. The splitting has the sign of eQVzz, for the ground level's tabulated quadrupole moment Q of +547 mb (Stone, IAEA, INDC(NDS)-0833, 2021). A site's number counts its element's sites in the structure's order.", "At Au1 the isomer shift comes out as +1.62 mm/s.", "At Au2 the isomer shift comes out as +1.59 mm/s.", "By Löwdin's projections in the DFT code, Au1's d orbitals hold 9.78 electrons, and dxy + dx²−y² − (dxz + dyz)/2 − dz² is +0.02, with z along the axis of Vzz; Au2's d orbitals hold 9.79 electrons, and dxy + dx²−y² − (dxz + dyz)/2 − dz² is +0.02, with z along the axis of Vzz. These counts move charge from anions to cations, so they compare only between sites with like neighbours, and to about 0.03 electron. A positive imbalance makes Vzz more positive, but uneven p orbitals, which aren't counted, often outweigh it.", "The isomer shift is against a source in Pt, from the density at the nucleus by a straight line that is fitted to the measured shifts of 12 sites. It misses those by nearly a fifth of their range, so the shift isn't given as a value."]}, "run_times": {"this_property": ["r²SCAN single point with electric field gradients (11 atoms, 990 k-points): 3.4 min on 16 vCPUs (Intel Xeon).", "r²SCAN single point with electric field gradients on a coarser k-mesh as a check (11 atoms, 440 k-points): 34 s on 4 vCPUs (Intel Xeon).", "r²SCAN single point (11 atoms, 480 k-points): 27 s on 16 vCPUs (AMD EPYC).", "Together these used 64 vCPU-minutes."]}}